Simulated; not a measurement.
{"formula": "GdAu3Al7", "space_group": "R-3c", "property": "magnetic ground state among collinear orders", "method": {"name": "r²SCAN", "program": "dft", "known_error": "On compounds whose moments are Gd's in our tests, it told rightly whether a magnet has a net moment or is an antiferromagnet in 74 of 88, and gave a net moment to 14 of the 68 antiferromagnets. Its competing phases and elements may have used one too. Put on one zero, their energies agreed within 0.13 meV per atom in nine of ten, but about one magnetic run in fifty ended in another state."}, "notes": ["The moments are spins alone, and a site's is that within a sphere whose radius is about 0.4 of its atom's shortest bond.", "The values with spin–orbit coupling rest on a further run, with no atom moved and the spins started along c. All the others leave it out.", "r²SCAN can choose the wrong magnetic order in a metal."], "caution": "Some of these results are doubtful; see the notes after them.", "structure": {"cell": {"a": 8.07, "c": 20.997}, "sites": [["Gd", "6b", 0, 0, 0], ["Au", "18e", 0.3238, 0, 0.25], ["Al", "6a", 0, 0, 0.25], ["Al", "36f", 0.0102, 0.2049, 0.137]], "relaxed_in": "r²SCAN", "starting_structure": "a measured one from the Crystallography Open Database"}, "values": {"magnetic_order": "antiferromagnetic", "kind_of_order_is_decided_in_this_method": false, "net_moment_μB_per_formula_unit": 0.0, "site_moments_μB": {"Gd": [7.13, -7.13]}, "with_spin_orbit": {"sizes_of_spin_moments_μB": {"Gd": 7.09}}, "without_it_on_the_same_k_points": {"sizes_of_spin_moments_μB": {"Gd": 7.13}}, "list_of_orders": [{"order": "spins opposed in 2/3 of the Gd–Gd pairs at 5.83 Å", "energy_meV_per_magnetic_atom": -3.3}, {"order": "the ground state's order (spins opposed in 1/3 of the Gd–Gd pairs at 5.83 Å)", "energy_meV_per_magnetic_atom": -3.1}, {"order": "spins opposed in half of the Gd–Gd pairs at 5.83 Å", "energy_meV_per_magnetic_atom": -2.7}, {"order": "parallel spins", "energy_meV_per_magnetic_atom": 0}, {"order": "spins opposed in all of the Gd–Gd pairs at 5.83 Å", "energy_meV_per_magnetic_atom": 1.1}]}, "ground_state": {"method": "r²SCAN", "program": "dft", "energy_above_hull_meV_per_atom": 2}, "notes_on_the_results": {"notes": ["By their coarse meshes of k-points, the list's energies can be several meV off.", "The magnetic order is undecided, since the lowest states are too close to rank with confidence. One of them has a net moment of 7.0 μB per formula unit, and the values are for another. Spins are opposed in 1/3 of the Gd–Gd pairs at 5.83 Å and in 2/3 at 8.07 Å. The spins form alternating (012) layers, 5.8 Å apart.", "This is the lowest state found from five collinear starts. The list's distances and energies, per Gd, are from rougher runs with fewer k-points, on the structure relaxed from parallel spins. With the full k-points, and relaxed only where that promised a gain, this state lies 3.6 meV per Gd below parallel spins. Relaxing this order promised next to no gain, so its structure is the one to which the parallel start relaxed. The order that is lowest in the list ends 0.3 meV per Gd above this one."]}}